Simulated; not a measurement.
{"formula": "Ag3Ni2RhO6", "space_group": "C2/m", "property": "Bader charges", "method": {"name": "r²SCAN+U (U = 2.4 eV on Ni), with Bader's analysis of the density", "program": "our DFT code", "known_error": "In our tests on over 100 crystals, our DFT code's and VASP's mean charges of an element differed by 0.01 e in the median, and by about 0.3 e at most, in perchlorates, where our DFT code's match a calculation with all the electrons."}, "notes": ["A Bader charge is not an oxidation state: in a salt it's usually smaller, and in an alloy it also counts how the atoms share the space.", "Our own script averages the atoms' charges, and gives any maximum of the density on a bond between two like atoms of a non-metal or metalloid to those atoms.", "Electrons between the atoms, as in an electride, count as an atom's unless the density has a maximum there.", "The remaining notes are on the crystal's structure and ground state.", "r²SCAN+U can choose the wrong magnetic order, or give one to a crystal that really has none."], "caution": "The crystal's structure or ground state is in some doubt; see the notes after the results.", "structure": {"cell": {"a": 5.203, "b": 9.019, "c": 6.404, "beta": 105.75}, "sites": [["Ag", "2a", 0, 0, 0], ["Ag", "4g", 0, 0.3354, 0], ["Ni", "4h", 0, 0.1666, 0.5], ["Rh", "2d", 0, 0.5, 0.5], ["O", "4i", 0.1161, 0, 0.3352], ["O", "8j", 0.1099, 0.3357, 0.336]], "relaxed_in": "r²SCAN+U (U = 2.4 eV on Ni)", "starting_structure": "a guess, made by putting other elements into another crystal's structure, and relaxing or resizing it with learned potentials"}, "values": {"mean_charges_e": {"Ag": 0.55, "Ni": 1.38, "Rh": 1.63, "O": -1.01}, "mean_basin_volumes_Å3": {"Ag": 17.9, "Ni": 8.2, "Rh": 10.7, "O": 10.7}}, "ground_state": {"method": "r²SCAN+U", "program": "our DFT code", "energy_above_hull_meV_per_atom": 0, "magnetic_order": "ferrimagnetic"}, "notes_on_the_results": {"notes": ["The remaining notes are on the crystal's structure and ground state.", "The crystal comes out as a metal with its U, which suits insulators: a U favours moments, and an order of charges or orbitals that would open a gap can be missed.", "The ground state leaves out spin–orbit coupling, which is strong on Rh, and can change or remove the moments, and with them the order and any gap."]}, "run_times": {"this_property": ["Our DFT code, r²SCAN+U single point with Bader charges (12 atoms, 640 k-points, spin-polarised): 64 s on 16 vCPUs (AMD EPYC)."]}}